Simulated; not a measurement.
{"subject": "A step of wet etching: the Sn–O bond of Sn(OH)₃–OGa(OH)₂(H₂O), attacked in water by HF with H₃O⁺, with 3 further water molecules", "context": "The cluster is a free molecule that stands for one site of an oxide of In, Ga, Zn or Sn, such as IGZO or ITO, with no lattice to hold it. A metal starts with at most four neighbours here, fewer than it has in many solids, and so may react far more easily than its film. Its levels include its uptake of water, which is taken to be fast, so they aren't like for like with a nonmetal's. It can take up only the case's own few waters, which it shares with any second metal, so it may still have too few. The etchant is met in acidified HF. Clusters and etchants are crossed systematically, so this needn't be a workable etch, and one step's rate isn't a film's etch rate.", "cluster_smiles": "[OH][Ga]([OH])(<-[OH2])[O:2][Sn:1]([OH])([OH])[OH]", "etchant_smiles": "[FH:3].[OH3+]", "numbered_atoms": "1 is the centre, 2 leaves it, and 3 or an atom like it attacks. Protons on N, O, S and halogens are free to move, so the names are of the starting forms.", "total_charge": 1, "method": {"search": "A learned potential (OrbMol-v2), with a correction for the solvent that we fitted to DFT, searched at random for the complexes, intermediates and saddles, with protons passing directly or by way of the other molecules. It kept only paths on which the named etchant breaks the named bond, though a water may bind the centre too, and which leave the cluster's other bonds whole. So an attack by another of the molecules, on another bond or on a capping group may be faster. It also left out structures with a further bridge to a metal, which can be much lower. Most of that search ran on a quicker network that we taught to copy the potential, which then refined the lowest. A second search tried more of the waters on each metal, and other ways of sharing them and their protons, at the minima and saddles of the likelier paths, and a third did so again at those that then seemed to decide the barrier. DFT converged those that seemed clearly lower, and ωB97M-V chose among them. B3LYP-D4 binds each of a metal's ligands about 10 kJ/mol more weakly than ωB97M-V. That, and its liking for H₃O⁺, were then allowed for in choosing those forms, the paths and the side wells. All structures are closed shells, so no path by way of radicals, or of the solid's own electrons and holes, was searched.", "structures_and_vibrations": "B3LYP-D4 in PySCF, in a C-PCM continuum of water with SMD's radii (but at least 2 Å for metals), then converged the lowest candidates, followed each saddle downhill to both its ends by relaxations in short steps, and gave the vibrations, by differences of its forces. Its basis is def2-SVP on H to F, and def2-TZVP on heavier atoms without the main groups' f functions, with diffuse functions on N, chalcogens and halogens. Every structure, vibration and energy here is from DFT or beyond. ", "energies": "Final energies are single points by PySCF, in the def2-TZVPD basis with density fitting, in SMD's continuum of water at 25 °C, with SMD18's radii for Br and I and at least 2 Å for each metal. Elements past Kr have def2's scalar-relativistic core potentials, and there is no other relativity, no spin–orbit coupling and no counterpoise correction. The second continuum is C-PCM, with 1.2 times the van der Waals radii (1.32 Å for H, and at least 2.4 Å for metals) and no surface tensions. The values in a vacuum are on the same structures. There most ions with two or more negative charges don't bind their last electrons, which only the basis holds in. CCSD(T) is a composite estimate of its basis limit in a vacuum, with ωB97M-V's solvation energy added: Hartree–Fock in quadruple zeta, MP2's correlation extrapolated from triple and quadruple zeta (both by PySCF), and Psi4's DLPNO-CCSD(T) less its local MP2 in triple zeta, with its normal cut-offs, but for a tight one on pairs and looser ones on triples. The bases are jun-cc-pV(n+d)Z for H, B to F and Al to Cl, cc-pwCVnZ for the d block, and aug-cc-pwCVnZ less its highest diffuse shell for the heavier p block, with core potentials from Cu on. The d block's outer cores and the heavier p block's d shells are correlated, and other cores are frozen. On 14 small reactions of ours, the local approximation was 0.014 eV (0.6% of their mean size) from canonical CCSD(T) on average, and at most 0.04 eV (3%), and bound every complex a little too weakly.", "charges_and_bond_orders": "Charges, Wiberg's bond orders (both in intrinsic atomic orbitals) and frontier levels are ωB97M-V's in SMD. Atoms are numbered by their lines in that point's own structure, and angles are in degrees.", "free_energies": "A free energy adds to each method's energy the zero-point and thermal terms of a rigid rotor and harmonic oscillator, with Grimme's free-rotor entropy for soft modes, at 1 mol/L. Each state is the lowest arrangement that was found for it, with no symmetry number or entropy of conformers, so values are for one bond. Changes of conformer and of hydrogen bonds, the moves of protons away from an intermediate's centre or within the reactants' and products' complexes, and a metal's uptake of water are all taken to be fast.", "barriers_and_rates": "The barrier is the largest rise in free energy along the path, from the separate reactants, their complex, or any intermediate that is reached before that rise's top. B3LYP-D4, with estimated thermal terms, judges which minima off the path are so reached. But where such a minimum seemed deep enough to raise the barrier, and its way in lay within about 30 kJ/mol of that top, ωB97M-V at 25 °C settles it for all methods. Every method's barrier is along the path that is lowest by ωB97M-V, which needn't be its own lowest. Rates are Eyring's, with no tunnelling or recrossing. The continuum is that of pure water at 25 °C at every temperature, which is a rough stand-in for a hot or concentrated bath, and its own entropy is counted in the energy. Bringing molecules together costs a gas's entropy here, so a barrier from the separate reactants probably grows too fast with temperature, by roughly 15 kJ/mol in 100 K, and these rates give no reliable activation energy."}, "known_errors": "These calculations missed their check against measurements, in every method. On 31 measured rates of molecules in water, ωB97M-V's barriers are 13 kJ/mol (17%) off on average, which is over a hundredfold in rate. It orders 49 of 53 clearly different pairs of molecules' rates rightly, but its differences are about as far off as the measured ones are large. Against 19 etch rates of Si, Ge and their compounds, each taken as one site's barrier, it's 27 kJ/mol (30%) off, and orders only 16 of 21 clear pairs rightly, so it doesn't predict selectivities. Its 22 activation energies are 30 kJ/mol (51%) too low on average. No molecule tested an oxidation, fluoride's attack on Si, or any bond of Si or Ge but Si–O, and nothing tested HfO₂, ZrO₂, a low-k film or any III–V compound but AlN. For metals, ωB97M-V's barriers are 15 kJ/mol (29%) too low on average for eight exchanges on dissolved Al and Ga. Against nine etch rates of metals' oxides they are 44 (54%) too low, and order only 8 of 14 clear pairs rightly. In our own tests, three new searches in place of the one, with an earlier and less thorough way of following them up, moved 102 barriers by 4 kJ/mol (6%) on average, 13 of them by over 10, and by at most 26. Converging and vibrating the structures again in a triple-zeta basis on every atom moved 21 smaller cases' barriers by 1.2 kJ/mol (1.4%) on average, and by at most 4. The forces leave out the grid's response. Adding it, on a finer grid, moved 34 structures' free energies by 0.3 kJ/mol on average (0.4% of a typical barrier), and by at most 3.", "separate_reactants": {"about": "The zero of every level is the cluster alone at 1 mol/L, and the etchant together with its waters at 1 mol/L, each in the continuum. That leaves out the coming together of HF and H₃O⁺ from a dilute bath, whose free energy is +21 kJ/mol by ωB97M-V at 1 mol/L, from three waters round each. Its metal has taken up no more water there, so the other levels include any that it then binds.", "cluster": {"centre": "Sn6", "centre's_charge": 2.03, "centre's_neighbours": [{"atoms": "Sn6–O5", "group": "O(Ga), which leaves", "length_ang": 1.947, "bond_order": 0.76, "charge": -1.02, "hydrogen_bonds_accepted": 0}, {"atoms": "Sn6–O7", "group": "OH", "length_ang": 1.979, "bond_order": 0.71, "charge": -0.91, "hydrogen_bonds_accepted": 0, "angle_from_the_leaving_atom": 117}, {"atoms": "Sn6–O8", "group": "OH", "length_ang": 1.977, "bond_order": 0.72, "charge": -0.91, "hydrogen_bonds_accepted": 0, "angle_from_the_leaving_atom": 114}, {"atoms": "Sn6–O9", "group": "OH", "length_ang": 2.014, "bond_order": 0.6, "charge": -0.88, "hydrogen_bonds_accepted": 1, "angle_from_the_leaving_atom": 103}], "highest_filled_eV": -10.922, "lowest_empty_eV": -0.224}, "etchant_with_its_waters": {"molecules": "HF + H₃O⁺ + 3 H₂O", "highest_filled_eV": -12.274, "imaginary_modes_counted_as_real_per_cm": ["30i"]}}, "mechanism": "binding first: the metal takes a new group, beside its waters or in place of one, and the bond breaks afterwards", "lowest_path_found": [{"point": "the reactants' complex", "molecules": "GaSnH₁₇O₁₁²⁺ + F⁻", "free_energy_at_25_C_kJ_per_mol": {"ωB97M-V": -111.5, "PBE0-D3(BJ)": -85.5, "r²SCAN-D4": -115.4, "LC-ωPBE-D3(BJ)": -100.7, "ωB97M-V in C-PCM": -117.6}, "energy_without_thermal_terms_by_ωB97M-V_kJ_per_mol": -195.5, "centre": "Sn6", "centre's_charge": 1.96, "centre's_neighbours": [{"atoms": "Sn6–O5", "group": "OH(Ga), which leaves", "length_ang": 2.14, "bond_order": 0.38, "charge": -0.83, "hydrogen_bonds_accepted": 0}, {"atoms": "Sn6–O7", "group": "OH", "length_ang": 2.069, "bond_order": 0.51, "charge": -0.89, "hydrogen_bonds_accepted": 1, "angle_from_the_leaving_atom": 82}, {"atoms": "Sn6–O8", "group": "OH", "length_ang": 2.033, "bond_order": 0.61, "charge": -0.96, "hydrogen_bonds_accepted": 0, "angle_from_the_leaving_atom": 176}, {"atoms": "Sn6–O9", "group": "OH", "length_ang": 2.074, "bond_order": 0.49, "charge": -0.87, "hydrogen_bonds_accepted": 1, "angle_from_the_leaving_atom": 90}, {"atoms": "Sn6–O13", "group": "OH", "length_ang": 2.033, "bond_order": 0.6, "charge": -0.96, "hydrogen_bonds_accepted": 0, "angle_from_the_leaving_atom": 84}, {"atoms": "Sn6–O14", "group": "OH₂", "length_ang": 2.233, "bond_order": 0.32, "charge": -0.74, "hydrogen_bonds_accepted": 0, "angle_from_the_leaving_atom": 83}], "imaginary_modes_counted_as_real_per_cm": ["30i"]}, {"point": "saddle 1", "what": "Between the two ends of its descents, Sn6–F10 forms.", "unstable_mode_per_cm": "75i", "that_mode_mostly_changes": ["Sn6–F10"], "free_energy_at_25_C_kJ_per_mol": {"ωB97M-V": -83.7, "PBE0-D3(BJ)": -60.8, "r²SCAN-D4": -84.6, "LC-ωPBE-D3(BJ)": -72.0, "ωB97M-V in C-PCM": -95.9}, "energy_without_thermal_terms_by_ωB97M-V_kJ_per_mol": -156.9, "centre": "Sn6", "centre's_charge": 1.98, "centre's_neighbours": [{"atoms": "Sn6–O5", "group": "OH(Ga), which leaves", "length_ang": 2.139, "bond_order": 0.39, "charge": -0.83, "hydrogen_bonds_accepted": 0}, {"atoms": "Sn6–O7", "group": "OH", "length_ang": 2.037, "bond_order": 0.61, "charge": -0.96, "hydrogen_bonds_accepted": 0, "angle_from_the_leaving_atom": 174}, {"atoms": "Sn6–O8", "group": "OH", "length_ang": 2.021, "bond_order": 0.57, "charge": -0.87, "hydrogen_bonds_accepted": 1, "angle_from_the_leaving_atom": 85}, {"atoms": "Sn6–O9", "group": "OH", "length_ang": 2.005, "bond_order": 0.65, "charge": -0.95, "hydrogen_bonds_accepted": 0, "angle_from_the_leaving_atom": 89}, {"atoms": "Sn6–F10", "group": "F", "length_ang": 3.057, "bond_order": 0.05, "charge": -0.65, "hydrogen_bonds_accepted": 2, "angle_from_the_leaving_atom": 71}, {"atoms": "Sn6–O14", "group": "OH", "length_ang": 2.018, "bond_order": 0.6, "charge": -0.9, "hydrogen_bonds_accepted": 1, "angle_from_the_leaving_atom": 84}]}, {"point": "intermediate 1", "what": "an intermediate with the bond whole, and a new group other than water on the metal", "molecules": "GaSnH₁₅O₁₀F⁺ + H₂O", "free_energy_at_25_C_kJ_per_mol": {"ωB97M-V": -134.1, "PBE0-D3(BJ)": -104.9, "r²SCAN-D4": -134.9, "LC-ωPBE-D3(BJ)": -120.5, "ωB97M-V in C-PCM": -148.6}, "energy_without_thermal_terms_by_ωB97M-V_kJ_per_mol": -223.5, "centre": "Sn6", "centre's_charge": 2.0, "centre's_neighbours": [{"atoms": "Sn6–O5", "group": "OH(Ga), which leaves", "length_ang": 2.113, "bond_order": 0.41, "charge": -0.83, "hydrogen_bonds_accepted": 0}, {"atoms": "Sn6–O7", "group": "OH", "length_ang": 2.045, "bond_order": 0.55, "charge": -0.92, "hydrogen_bonds_accepted": 1, "angle_from_the_leaving_atom": 86}, {"atoms": "Sn6–O8", "group": "OH₂", "length_ang": 2.212, "bond_order": 0.33, "charge": -0.74, "hydrogen_bonds_accepted": 0, "angle_from_the_leaving_atom": 80}, {"atoms": "Sn6–O9", "group": "OH", "length_ang": 2.024, "bond_order": 0.62, "charge": -0.96, "hydrogen_bonds_accepted": 0, "angle_from_the_leaving_atom": 171}, {"atoms": "Sn6–F10", "group": "F", "length_ang": 2.021, "bond_order": 0.45, "charge": -0.69, "hydrogen_bonds_accepted": 0, "angle_from_the_leaving_atom": 86}, {"atoms": "Sn6–O14", "group": "OH", "length_ang": 2.068, "bond_order": 0.5, "charge": -0.89, "hydrogen_bonds_accepted": 1, "angle_from_the_leaving_atom": 90}]}, {"point": "saddle 2", "what": "Between the two ends of its descents, H29 moves from O7 to O13 and H31 moves from O13 to O5.", "unstable_mode_per_cm": "518i", "that_mode_mostly_changes": ["O13–H31", "O5–H31"], "free_energy_at_25_C_kJ_per_mol": {"ωB97M-V": -78.2, "PBE0-D3(BJ)": -65.5, "r²SCAN-D4": -90.3, "LC-ωPBE-D3(BJ)": -70.4, "ωB97M-V in C-PCM": -74.9}, "energy_without_thermal_terms_by_ωB97M-V_kJ_per_mol": -166.7, "centre": "Sn6", "centre's_charge": 2.01, "centre's_neighbours": [{"atoms": "Sn6–O5", "group": "OH₂(Ga), which leaves", "length_ang": 2.456, "bond_order": 0.19, "charge": -0.72, "hydrogen_bonds_accepted": 0}, {"atoms": "Sn6–O7", "group": "OH", "length_ang": 2.042, "bond_order": 0.58, "charge": -0.9, "hydrogen_bonds_accepted": 1, "angle_from_the_leaving_atom": 86}, {"atoms": "Sn6–O8", "group": "OH₂", "length_ang": 2.157, "bond_order": 0.38, "charge": -0.72, "hydrogen_bonds_accepted": 0, "angle_from_the_leaving_atom": 86}, {"atoms": "Sn6–O9", "group": "OH", "length_ang": 2.024, "bond_order": 0.58, "charge": -0.87, "hydrogen_bonds_accepted": 1, "angle_from_the_leaving_atom": 83}, {"atoms": "Sn6–F10", "group": "F", "length_ang": 1.992, "bond_order": 0.5, "charge": -0.67, "hydrogen_bonds_accepted": 0, "angle_from_the_leaving_atom": 175}, {"atoms": "Sn6–O14", "group": "OH", "length_ang": 2.019, "bond_order": 0.6, "charge": -0.89, "hydrogen_bonds_accepted": 1, "angle_from_the_leaving_atom": 82}], "other_changing_bonds": [{"atoms": "O5–H31", "length_ang": 1.184, "bond_order": 0.44}, {"atoms": "O13–H31", "length_ang": 1.243, "bond_order": 0.39}]}, {"point": "intermediate 2", "what": "an intermediate with the bond whole, and a new group other than water on the metal", "molecules": "GaSnH₁₃O₉F⁺ + 2 H₂O", "free_energy_at_25_C_kJ_per_mol": {"ωB97M-V": -85.1, "PBE0-D3(BJ)": -69.2, "r²SCAN-D4": -92.3, "LC-ωPBE-D3(BJ)": -76.0, "ωB97M-V in C-PCM": -90.2}, "energy_without_thermal_terms_by_ωB97M-V_kJ_per_mol": -171.9, "centre": "Sn6", "centre's_charge": 2.01, "centre's_neighbours": [{"atoms": "Sn6–O5", "group": "OH₂(Ga), which leaves", "length_ang": 2.376, "bond_order": 0.23, "charge": -0.68, "hydrogen_bonds_accepted": 0}, {"atoms": "Sn6–O7", "group": "OH₂", "length_ang": 2.165, "bond_order": 0.37, "charge": -0.73, "hydrogen_bonds_accepted": 0, "angle_from_the_leaving_atom": 82}, {"atoms": "Sn6–O8", "group": "OH", "length_ang": 2.024, "bond_order": 0.6, "charge": -0.9, "hydrogen_bonds_accepted": 1, "angle_from_the_leaving_atom": 86}, {"atoms": "Sn6–O9", "group": "OH", "length_ang": 2.043, "bond_order": 0.55, "charge": -0.85, "hydrogen_bonds_accepted": 1, "angle_from_the_leaving_atom": 84}, {"atoms": "Sn6–F10", "group": "F", "length_ang": 1.999, "bond_order": 0.49, "charge": -0.67, "hydrogen_bonds_accepted": 0, "angle_from_the_leaving_atom": 172}, {"atoms": "Sn6–O14", "group": "OH", "length_ang": 2.03, "bond_order": 0.59, "charge": -0.91, "hydrogen_bonds_accepted": 1, "angle_from_the_leaving_atom": 88}]}, {"point": "saddle 3", "what": "Between the two ends of its descents, Sn6–O5 breaks.", "unstable_mode_per_cm": "80i", "that_mode_mostly_changes": ["O5–Sn6"], "free_energy_at_25_C_kJ_per_mol": {"ωB97M-V": -75.5, "PBE0-D3(BJ)": -51.1, "r²SCAN-D4": -76.3, "LC-ωPBE-D3(BJ)": -61.7, "ωB97M-V in C-PCM": -85.2}, "energy_without_thermal_terms_by_ωB97M-V_kJ_per_mol": -164.3, "centre": "Sn6", "centre's_charge": 2.01, "centre's_neighbours": [{"atoms": "Sn6–O5", "group": "OH₂(Ga), which leaves", "length_ang": 2.903, "bond_order": 0.06, "charge": -0.69, "hydrogen_bonds_accepted": 0}, {"atoms": "Sn6–O7", "group": "OH", "length_ang": 2.042, "bond_order": 0.58, "charge": -0.9, "hydrogen_bonds_accepted": 1, "angle_from_the_leaving_atom": 84}, {"atoms": "Sn6–O8", "group": "OH", "length_ang": 2.034, "bond_order": 0.57, "charge": -0.88, "hydrogen_bonds_accepted": 1, "angle_from_the_leaving_atom": 79}, {"atoms": "Sn6–O9", "group": "OH", "length_ang": 2.055, "bond_order": 0.54, "charge": -0.88, "hydrogen_bonds_accepted": 1, "angle_from_the_leaving_atom": 86}, {"atoms": "Sn6–F10", "group": "F", "length_ang": 1.988, "bond_order": 0.51, "charge": -0.66, "hydrogen_bonds_accepted": 0, "angle_from_the_leaving_atom": 173}, {"atoms": "Sn6–O14", "group": "OH", "length_ang": 2.029, "bond_order": 0.59, "charge": -0.93, "hydrogen_bonds_accepted": 1, "angle_from_the_leaving_atom": 64}]}, {"point": "the products' complex", "molecules": "SnH₈O₅F⁺ + GaH₅O₄ + 2 H₂O", "free_energy_at_25_C_kJ_per_mol": {"ωB97M-V": -111.3, "PBE0-D3(BJ)": -101.0, "r²SCAN-D4": -114.7, "LC-ωPBE-D3(BJ)": -107.6, "ωB97M-V in C-PCM": -124.6}, "energy_without_thermal_terms_by_ωB97M-V_kJ_per_mol": -190.2, "centre": "Sn6", "centre's_charge": 2.03, "centre's_neighbours": [{"atoms": "Sn6–O5", "group": "OH(Ga), which leaves", "length_ang": 4.0, "bond_order": 0, "charge": -0.85, "hydrogen_bonds_accepted": 1}, {"atoms": "Sn6–O7", "group": "OH", "length_ang": 2.0, "bond_order": 0.65, "charge": -0.94, "hydrogen_bonds_accepted": 0}, {"atoms": "Sn6–O8", "group": "OH₂", "length_ang": 2.135, "bond_order": 0.4, "charge": -0.74, "hydrogen_bonds_accepted": 0}, {"atoms": "Sn6–O9", "group": "OH₂", "length_ang": 2.131, "bond_order": 0.4, "charge": -0.73, "hydrogen_bonds_accepted": 0}, {"atoms": "Sn6–F10", "group": "F", "length_ang": 2.005, "bond_order": 0.48, "charge": -0.67, "hydrogen_bonds_accepted": 0}, {"atoms": "Sn6–O11", "group": "OH₂", "length_ang": 2.219, "bond_order": 0.33, "charge": -0.71, "hydrogen_bonds_accepted": 0}, {"atoms": "Sn6–O14", "group": "OH", "length_ang": 2.019, "bond_order": 0.57, "charge": -0.86, "hydrogen_bonds_accepted": 1}]}], "barrier": {"at_25_C_kJ_per_mol": {"ωB97M-V": 58.6, "PBE0-D3(BJ)": 53.8, "r²SCAN-D4": 58.6, "LC-ωPBE-D3(BJ)": 58.9, "ωB97M-V in C-PCM": 73.7}, "range_over_the_methods_kJ_per_mol": 19.9, "that_range_as_percent_of_ωB97M-V's_barrier": 34, "by_ωB97M-V_it_runs": "from intermediate 1 to saddle 3", "its_parts_by_ωB97M-V_kJ_per_mol": {"energy_in_a_vacuum": 3.8, "the_continuum": 55.4, "zero_point_energy": -0.1, "thermal_enthalpy": -0.8, "minus_T_times_entropy": 0.2}, "the_same_rise_by_the_structures'_B3LYP-D4_kJ_per_mol": 54.9}, "rates": [{"celsius": 25, "barrier_by_ωB97M-V_kJ_per_mol": 58.6, "log10_of_the_rate_per_second_with_1_mol_per_L_of_etchant_with_its_parts_together": {"ωB97M-V": 2.5, "PBE0-D3(BJ)": 3.4, "r²SCAN-D4": 2.5, "LC-ωPBE-D3(BJ)": 2.5, "ωB97M-V in C-PCM": -0.1}}, {"celsius": 80, "barrier_by_ωB97M-V_kJ_per_mol": 58.9, "log10_of_the_rate_per_second_with_1_mol_per_L_of_etchant_with_its_parts_together": {"ωB97M-V": 4.1, "PBE0-D3(BJ)": 4.9, "r²SCAN-D4": 4.1, "LC-ωPBE-D3(BJ)": 4.1, "ωB97M-V in C-PCM": 1.7}}], "net_reaction": {"about": "That bond's reaction with the neutral reagent, between separate molecules in the continuum with no explicit water, each at 1 mol/L but for water, which is pure. Against eight measured equilibria, ωB97M-V's net reactions are 28 kJ/mol (109%) too favourable for the four in which HF replaces a borate's OH, and 6 (47%) off on average for the rest. Against the NBS tables (Wagman et al., J. Phys. Chem. Ref. Data 11, Suppl. 2, 1982), ωB97M-V in SMD hydrates a lone HF 14 kJ/mol (43%) too weakly, and a water 4 kJ/mol (16%) too strongly, which by itself makes the side with HF too high.", "smiles": "F + [OH][Ga]([OH])(<-[OH2])[O][Sn]([OH])([OH])[OH] >> [OH][Ga]([OH])([OH])<-[OH2] + [OH][Sn]([OH])([OH])[F]", "free_energy_at_25_C_kJ_per_mol": {"ωB97M-V": -26.7, "PBE0-D3(BJ)": -22.5, "r²SCAN-D4": -25.0, "LC-ωPBE-D3(BJ)": -26.4, "CCSD(T)": -21.6, "ωB97M-V in C-PCM": -17.7}, "energy_without_thermal_terms_by_ωB97M-V_kJ_per_mol": -3.4}, "starts_in_the_search": 10223, "series": ["Sn(OH)₃ bound to a metal through O, in which what changes is the group that leaves", "Sn(OH)₃–OGa(OH)₂(H₂O) with each etchant"], "structures_ang": {"the separate cluster": ["O -2.381 1.336 1.273", "Ga -0.571 1.055 1.256", "O 0.352 1.972 2.545", "O -0.323 -0.885 1.705", "O 0.093 1.187 -0.459", "Sn 0.499 -0.240 -1.719", "O -0.702 -0.440 -3.279", "O 2.225 -0.021 -2.659", "O 0.503 -1.881 -0.553", "H -2.714 1.474 2.173", "H 1.310 1.914 2.405", "H 0.316 -1.042 2.421", "H -0.012 -1.418 0.903", "H -1.635 -0.501 -3.011", "H 2.954 0.146 -2.037", "H 0.086 -2.656 -0.966"], "the reactants' complex": ["O -2.055 -1.096 -2.677", "Ga -0.662 -0.336 -1.391", "O -1.572 -1.407 0.019", "O -1.870 1.207 -1.005", "O 0.640 0.528 -0.260", "Sn 0.592 1.056 1.814", "O -1.018 2.200 1.194", "O 0.618 1.433 3.812", "O -0.719 -0.510 2.177", "F 1.959 -2.283 0.175", "O 0.641 -1.773 -1.792", "O -0.013 0.664 -3.062", "O 2.061 2.364 1.300", "O 2.120 -0.564 1.968", "H -2.455 -1.947 -2.426", "H -1.385 -2.358 -0.048", "H 1.188 2.188 4.029", "H -2.816 0.989 -0.973", "H -1.791 -1.177 -3.610", "H 2.060 -1.270 1.217", "H -1.240 -1.098 0.971", "H -0.065 1.634 -2.998", "H 1.221 -2.027 -0.937", "H -1.691 2.287 1.886", "H -1.617 1.652 -0.105", "H 0.899 0.456 -3.329", "H -0.317 -1.197 2.731", "H 2.446 2.784 2.085", "H 0.261 -2.590 -2.153", "H 3.032 -0.229 1.966", "H 1.548 0.420 -0.578"], "saddle 1": ["O 0.975 1.923 -1.264", "Ga 1.334 0.179 -0.519", "O 2.960 -0.120 -1.760", "O 0.262 -0.759 -1.923", "O -0.102 0.330 0.768", "Sn -2.240 0.397 0.776", "O -4.267 0.389 0.574", "O -2.078 -0.370 -1.087", "O -2.143 2.203 1.640", "F -1.187 2.750 -0.867", "O 2.640 1.037 0.818", "O 1.853 -1.564 0.341", "O -0.183 -2.856 1.309", "O -2.081 -1.101 2.118", "H 2.756 -0.093 -2.711", "H 3.707 0.490 -1.626", "H 0.049 -3.423 2.060", "H 0.432 -1.714 -1.971", "H -4.668 1.050 1.161", "H -2.858 -0.195 -1.637", "H -1.713 2.765 0.964", "H 2.350 -2.177 -0.225", "H 3.015 1.894 0.550", "H 3.383 0.486 1.118", "H -2.951 -1.462 2.353", "H -0.122 2.347 -1.082", "H 1.200 2.008 -2.203", "H -0.734 -0.646 -1.694", "H -0.895 -2.245 1.644", "H 1.065 -2.079 0.730", "H 0.240 0.558 1.645"], "intermediate 1": ["O 0.266 2.111 1.228", "Ga -0.261 0.307 1.445", "O 1.201 0.014 2.880", "O -1.912 0.505 0.315", "O 0.934 -0.248 0.000", "Sn 1.009 0.295 -2.041", "O 0.761 -1.699 -2.420", "O 1.268 2.279 -1.098", "O 1.174 1.091 -3.894", "F 3.016 0.120 -1.875", "O -1.479 0.715 3.071", "O -0.672 -1.661 1.715", "O -0.866 -2.837 -0.598", "O -1.028 0.649 -2.034", "H 0.877 3.006 -1.610", "H 1.947 0.634 2.799", "H -0.263 -2.440 -1.290", "H -1.625 0.583 -0.684", "H 0.490 -1.860 -3.338", "H 0.838 2.303 -0.150", "H 2.104 1.119 -4.169", "H -1.471 -1.852 2.232", "H -0.758 -2.156 0.829", "H -1.190 0.339 3.920", "H -1.248 1.493 -2.459", "H 1.588 -0.878 2.897", "H -0.448 2.735 1.422", "H -2.523 -0.246 0.372", "H -0.662 -3.784 -0.586", "H -2.417 0.474 2.973", "H 1.352 -1.110 0.147"], "saddle 2": ["O -0.669 2.355 -0.985", "Ga -1.648 0.772 -0.817", "O -3.364 0.330 -1.276", "O -0.794 0.139 -2.574", "O -0.445 -0.562 0.057", "Sn 1.996 -0.286 0.034", "O 2.082 -2.322 -0.105", "O 1.586 1.831 0.004", "O 1.714 -0.114 -1.963", "F 3.951 0.091 0.051", "O -0.316 1.531 2.734", "O -2.298 1.326 1.049", "O -0.393 -2.829 -0.768", "O 1.710 -0.124 2.025", "H 0.664 2.100 -0.416", "H -3.424 0.002 -2.185", "H -0.869 -3.457 -0.199", "H 0.205 0.019 -2.434", "H 2.384 -2.731 0.723", "H 1.609 2.233 0.890", "H 2.097 -0.882 -2.419", "H -1.565 1.402 1.744", "H -0.549 1.358 3.659", "H -0.645 -0.621 1.009", "H 1.703 -0.994 2.457", "H -2.991 0.759 1.424", "H -1.053 3.072 -0.459", "H -1.129 -0.717 -2.884", "H 0.587 -2.906 -0.540", "H 0.414 0.892 2.516", "H -0.549 -1.668 -0.352"], "intermediate 2": ["O -2.835 0.036 2.755", "Ga -1.650 0.117 1.054", "O -2.969 1.048 0.202", "O -1.335 -1.708 0.961", "O -0.239 0.333 -0.532", "Sn 1.999 -0.454 -0.414", "O 1.002 -2.265 0.230", "O 1.701 -1.161 -2.287", "O 1.891 0.142 1.537", "F 3.775 -1.336 -0.162", "O 0.300 2.773 -1.141", "O -0.958 -0.966 -2.633", "O -0.349 1.119 2.090", "O 2.601 1.380 -1.043", "H -3.787 -0.066 2.583", "H -2.715 1.283 -0.702", "H -0.518 1.185 3.044", "H -1.700 -2.208 1.706", "H 0.970 -2.954 -0.456", "H 2.229 -0.651 -2.923", "H 2.080 -0.593 2.144", "H -1.231 -0.415 -3.382", "H 1.243 2.469 -1.211", "H -0.158 1.324 -0.782", "H 3.198 1.787 -0.394", "H 0.012 -1.132 -2.758", "H -2.604 -0.644 3.412", "H 0.022 -2.107 0.556", "H 0.619 0.748 1.943", "H 0.039 3.037 -2.037", "H -0.637 -0.122 -1.360"], "saddle 3": ["O -0.563 2.009 -0.313", "Ga -1.637 0.339 -0.651", "O -3.051 1.182 -1.517", "O -0.558 -0.106 -2.287", "O -0.298 -0.610 0.469", "Sn 2.529 -0.202 -0.051", "O 2.728 -0.416 1.970", "O 1.932 1.714 0.282", "O 1.976 0.076 -2.011", "F 4.477 -0.179 -0.442", "O 0.225 -0.211 2.944", "O -2.667 0.629 1.137", "O -2.549 -1.535 -0.825", "O 1.848 -2.108 -0.195", "H 0.428 1.917 -0.088", "H -2.881 1.245 -2.468", "H -3.507 -1.480 -0.987", "H 0.465 -0.036 -2.195", "H 3.094 -1.287 2.195", "H 2.068 1.970 1.209", "H 2.253 0.947 -2.338", "H -3.299 1.367 1.087", "H 0.016 -0.925 3.566", "H -0.217 -0.505 1.479", "H 1.847 -2.401 -1.121", "H -2.133 0.788 1.934", "H -0.649 2.685 -1.004", "H -0.750 -0.982 -2.659", "H -2.436 -2.125 -0.060", "H 1.198 -0.300 2.743", "H 0.111 -1.461 0.193"], "the products' complex": ["O 1.346 1.857 -0.693", "Ga 2.548 0.453 -0.505", "O 1.504 -1.070 -1.054", "O 4.026 0.377 -1.575", "O 2.782 0.242 1.331", "Sn -1.165 -0.202 1.804", "O -2.195 1.247 2.720", "O -0.934 1.165 0.180", "O 0.682 0.422 2.663", "F -1.536 -1.528 3.261", "O -2.975 -0.884 0.717", "O -0.090 -0.859 -3.190", "O -2.313 -0.063 -1.760", "O -0.209 -1.618 0.727", "H -1.424 0.870 -0.635", "H 0.980 -0.971 -1.898", "H -1.598 -0.421 -2.340", "H -0.135 -1.676 -3.713", "H -2.492 0.948 3.595", "H 1.667 2.691 -0.318", "H 0.667 1.309 3.064", "H 1.577 0.328 2.103", "H -2.891 -0.721 -0.263", "H -3.798 -0.448 1.001", "H 0.822 -1.326 -0.328", "H 0.160 -0.167 -3.824", "H 0.008 1.463 -0.127", "H 4.624 1.125 -1.430", "H -2.942 0.387 -2.344", "H -0.031 -2.416 1.249", "H 3.336 -0.513 1.582"]}, "run_times": ["search by a learned potential (OrbMol-v2) plus a model of solvation (31 atoms): 955 s on 32 vCPUs (AMD EPYC).", "convergence of saddles, with the descents to their ends, by B3LYP-D4 in C-PCM water, in PySCF, 11 runs (31 atoms): 380 to 1,548 s each on 16 vCPUs (AMD EPYC, Intel Xeon).", "relaxation of the lowest candidates by B3LYP-D4 in C-PCM water, in PySCF, 7 runs (31 atoms): 508 to 910 s each on 16 vCPUs (AMD EPYC, Intel Xeon).", "search by a learned potential (OrbMol-v2) plus a model of solvation, 5 runs (15 to 31 atoms): 176 to 1,978 s each on 16 vCPUs (AMD EPYC, Intel Xeon).", "vibrations by B3LYP-D4 in C-PCM water, in PySCF, 10 runs (31 atoms): 897 to 1,648 s each on 32 vCPUs (AMD EPYC, Intel Xeon).", "def2-TZVPD single points in PySCF, in four functionals in SMD water, and in ωB97M-V also in C-PCM and a vacuum, 15 runs (31 atoms): 792 to 1,214 s each on 8 vCPUs (AMD EPYC, Intel Xeon).", "relaxation of the lowest candidates by B3LYP-D4 in C-PCM water, in PySCF (16 atoms): 330 s on 8 vCPUs (AMD EPYC).", "vibrations by B3LYP-D4 in C-PCM water, in PySCF (16 atoms): 358 s on 16 vCPUs (Intel Xeon).", "relaxation of the lowest candidates by B3LYP-D4 in C-PCM water, in PySCF, 8 runs (2 to 15 atoms): 12 to 165 s each on 4 vCPUs (AMD EPYC, Intel Xeon).", "vibrations by B3LYP-D4 in C-PCM water, in PySCF, 4 runs (2 to 15 atoms): 7 to 311 s each on 4 vCPUs (AMD EPYC).", "search by a learned potential (OrbMol-v2) plus a model of solvation, 3 runs (2 to 10 atoms): 11 to 220 s each on 4 vCPUs (AMD EPYC).", "def2-TZVPD single points in PySCF, in four functionals in SMD water, and in ωB97M-V also in C-PCM and a vacuum, 5 runs (2 to 16 atoms): 11 to 539 s each on 4 vCPUs (AMD EPYC)."]}